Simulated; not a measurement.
{"formula": "Y3Zn4Si2", "space_group": "C2/m", "property": "relaxed structure and formation energy", "method": {"name": "r²SCAN", "program": "dft", "known_error": "On alloys and other crystals with few anions or none in our tests, it missed measured formation enthalpies by 0.05 eV per atom and volumes by 1.5% on average. Its competing phases and elements may have used one too. Put on one zero, their energies agreed within 0.13 meV per atom in nine of ten, but about one magnetic run in fifty ended in another state."}, "notes": ["A learned potential took the relaxation's first steps, and DFT finished it. No distortion of lower symmetry was looked for, except any that an order of spins or orbitals brings, so the crystal may be unstable against one.", "The hull is built from a list of measured and predicted phases of these elements, in the same method. Most of those were relaxed by a learned potential and then loosely by DFT, which in a few left the potential's cell as it was.", "In our tests the cohesive energies of 22 transition metals missed by 0.4 eV per atom on average, and a compound carries its elements' errors in proportion.", "The states at the Fermi level are averaged over about 0.1 eV.", "A label such as Y1 counts that element's sites, in the structure's order.", "The formation energy is relative to hcp Y (ferromagnetic in r²SCAN, unlike the real metal; the moments lower that metal by about 40 meV per Y atom), hcp Zn and diamond Si.", "Our list of phases has no other structure of this formula, so none was compared."], "values": {"formation_energy_eV_per_atom": -0.624, "energy_above_hull_meV_per_atom": 12, "cohesive_energy_eV_per_atom": 3.69, "band_gap_eV": 0.0, "states_at_fermi_level_per_eV_per_atom": 0.4, "unenhanced_sommerfeld_coefficient_mJ_per_K2_per_mol_of_atoms": 0.94, "density_g_per_cm3": 5.51, "volume_Å3_per_atom": 19.58, "magnetic_order": "none", "dimensions_of_bonding": 3, "is_polar": false, "nearest_neighbours_Å": {"Zn–Si": 2.46, "Y–Zn": 2.95}, "neighbours": {"Y1": "8 Zn (2 at 2.95, 2 at 2.99 and 4 at 3.22 Å) and 4 Si at 3.06 Å", "Y2": "8 Zn at 2.96 to 3.35 Å and 4 Si (1 at 3.01, 2 at 3.03 and 1 at 3.24 Å)", "Zn1": "2 Si at 2.46 Å, 1 Zn at 2.48 Å and 6 Y (1 at 2.95, 2 at 2.96 and 3 at 3.22 Å)", "Zn2": "1 Si at 2.46 Å, 2 Zn at 2.47 Å and 6 Y at 2.99 to 3.35 Å [1 more Zn at 3.28 Å]", "Si": "3 Zn at 2.46 Å and 6 Y at 3.01 to 3.24 Å"}, "shortest_distances_of_other_pairs_Å": {"Y–Y": 3.8}, "lowest_mixture_of_other_formulas": [{"formula": "YZnSi", "space_group": "P6_3/mmc", "share_of_atoms": 0.667, "formation_energy_eV_per_atom": -0.727, "structure_is_by_analogy": true}, {"formula": "YZn2", "space_group": "Imma", "share_of_atoms": 0.333, "formation_energy_eV_per_atom": -0.453, "structure_is_by_analogy": true}], "energy_above_that_mixture_meV_per_atom": 12}, "structure": {"cell": {"a": 10.633, "b": 4.179, "c": 8.294, "beta": 107.03}, "sites": [["Y", "2a", 0, 0, 0], ["Y", "4i", 0.3261, 0, 0.3457], ["Zn", "4i", 0.0275, 0, 0.3644], ["Zn", "4i", 0.2587, 0, 0.9251], ["Si", "4i", 0.3898, 0, 0.7244]], "relaxed_in": "r²SCAN", "before_relaxation": {"source": "a calculated one from the Alexandria database", "space_group": "C2/m", "cell": {"a": 10.622, "b": 4.231, "c": 8.354, "beta": 108.22}, "sites": [["Y", "2a", 0, 0, 0], ["Y", "4i", 0.3247, 0, 0.3471], ["Zn", "4i", 0.026, 0, 0.363], ["Zn", "4i", 0.2592, 0, 0.9254], ["Si", "4i", 0.3912, 0, 0.7254]]}}, "notes_on_the_results": {"notes": ["The relaxed crystal is itself among the listed phases, one from Alexandria.", "No lower state came from starting with parallel or opposed spins."]}, "run_times": {"relaxation_and_ground_state": ["The learned potential PET-MAD, first guess at the structure, which DFT may not use (9 atoms): 9 s on 4 vCPUs (Intel Xeon).", "r²SCAN single point, 4 runs (9 atoms): from 10 s (200 k-points, light settings) to 14 s (60 k-points, spin-polarised) on 4 vCPUs (AMD EPYC), summing to 49 s.", "r²SCAN single point, 10 runs: from 8 s (9 atoms, 200 k-points, spin-polarised, light settings) to 18 s (18 atoms, 120 k-points, spin-polarised, light settings) on 16 vCPUs, summing to 1.9 min.", "r²SCAN relaxation (9 atoms, 240 k-points, 6 steps): 13 s on 16 vCPUs (AMD EPYC).", "r²SCAN single point with band energies (9 atoms, 240 k-points, bands at 369 k-points): 13 s on 16 vCPUs (AMD EPYC).", "Together these used 42 vCPU-minutes."]}}